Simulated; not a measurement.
{"formula": "FeGa4Al", "space_group": "I4/mcm", "property": "magnetocrystalline anisotropy and orbital moments", "method": {"name": "r²SCAN with spin–orbit coupling, in the projected form, by second variation, summed by tetrahedra", "program": "dft", "known_error": "On 20 ferromagnetic metals in our tests, given their measured structures and orders, it had the measured easy direction for 16 and the anisotropy constant within a factor of two for 10, but another order can reverse its sign. r²SCAN has no unique form for spins that can tilt. On 60 random magnets with small cells, in the DFT code but with smearing, older PAW data and coarser k-meshes, the spin–orbit part in its multicollinear form, which we trust less, differed from the projected form's by a median of 21%, and had the other sign for 6. In the projected form, second variation came within 10% of self-consistent runs for 56 of the 58 of those that had both."}, "notes": ["The anisotropy field is 2K/M, the magnetic hardness is √(K/μ₀M²), and the bound on the energy product is for a coercivity as large as that field.", "The anisotropy is for 0 K, and includes the dipolar energy. We haven't tested the orbital moments against measurements.", "The remaining notes are on the crystal's structure and ground state.", "r²SCAN puts the magnetic metals Cr, Fe and Co too low in energy beside many of their compounds, so one that has been made can seem unstable, most of all where that element is among its competing phases.", "r²SCAN can give a metal moments that are too large, or that the real one lacks, and can choose the wrong order."], "values": {"anisotropy_constant_MJ_per_m3": 0.32, "anisotropy_energy_meV_per_magnetic_atom": 0.19, "easy_axis": "c", "direction_is_clear_of_the_k_point_error": true, "anisotropy_field_T": 3.8, "magnetic_hardness_parameter": 2.98, "bound_on_the_energy_product_kJ_per_m3": 9, "spin_magnetisation_T": 0.21, "orbital_moments_μB": {"spins along c": {"Fe": 0.063}, "spins along a": {"Fe": 0.05}}}, "structure": {"cell": {"a": 6.287, "c": 9.59}, "sites": [["Fe", "4a", 0, 0, 0.25], ["Ga", "16l", 0.1541, 0.6541, 0.1446], ["Al", "4c", 0, 0, 0]], "relaxed_in": "r²SCAN", "starting_structure": "a calculated one from the Alexandria database"}, "ground_state": {"method": "r²SCAN", "program": "dft", "energy_above_hull_meV_per_atom": 49, "magnetic_order": "ferromagnetic"}, "notes_on_the_results": {"notes": ["Spin–orbit coupling is added to the collinear state by second variation. In r²SCAN the spin moments within atomic spheres are Fe 1.77 μB.", "The easy axis is c. Spins at right angles to it, along a, cost 0.192 meV per magnetic atom more, so K = 0.325 MJ/m³, to within about 0.010 from the k-points and how they are summed.", "In meV per magnetic atom, the energy along a less that along c is made of +0.187 from spin–orbit coupling in second variation with smearing, +0.007 from removing the smearing and −0.001 from the dipolar fields between the atoms (without a sample's shape). Half the change in each element's spin–orbit energy is Fe +0.110, Ga +0.071, Al +0.000. That splits what two elements cause together equally between them, and would add up to the first part if second order were exact.", "Orbital moments are means over a site's atoms, projected on orthogonalised (Löwdin) atomic orbitals, in second variation, and positive where parallel to the atom's spin.", "The dipolar part is summed over the spin density of the run without spin–orbit coupling. It leaves out each atom's field on itself, taking an atom to be all the points that lie nearest to it.", "In its projected form, r²SCAN sees the spin density only along the direction that is being tested, so a tilt of the spins away from that direction has no exchange field.", "The finest k-mesh has 1,728 points. The directions' energies are summed on it by tetrahedra, which have no smearing but converge more slowly with the k-mesh. The density, the spin and orbital moments and the elements' shares have a Gaussian smearing of 0.1 eV. The PAW data and the cutoff, of 561 eV, are the defaults of the DFT code."]}, "run_times": {"this_property": ["r²SCAN single point (12 atoms, 6×6×6 k-mesh, spin-polarised): 36 s on 4 vCPUs (Intel Xeon).", "NumPy and SciPy, dipolar sum over the spin density: 13 s on 4 vCPUs (Intel Xeon).", "r²SCAN single point with force-theorem magnetic anisotropy, continued from the converged state (12 atoms, 6×6×6 k-mesh, 12×12×12 k-mesh for the non-self-consistent bands, spin-polarised): 5.0 min on 4 vCPUs (Intel Xeon).", "Together these used 23 vCPU-minutes."]}}